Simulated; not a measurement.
{"formula": "K3GaO3", "space_group": "C2/m", "property": "electronic permittivity and Born charges", "method": {"name": "HSE06 perturbation theory, with the ions held, on the structure from r²SCAN", "program": "dft", "known_error": "In our tests of HSE06 on 19 crystals without moments, the electronic permittivity was typically 2% from the measured one, and at worst 35% too low."}, "notes": ["The indices and the reflectance, at normal incidence, hold well below the gap and above the vibrations, and the polarisability is by Clausius and Mossotti's relation. A single permittivity is a mean over directions, and the single index and the reflectance follow from the mean electronic permittivity. The principal indices are listed lowest first, and the birefringence is their spread.", "Tensors have x along a and y in the plane of a and b, and a Born tensor is that of the atom at its site's listed position, with a row for each direction of the field. An element's sites are numbered in the structure's order.", "The structure's stability wasn't tested in HSE06.", "The remaining notes are on the crystal's structure and ground state.", "The gap in r²SCAN is typically 20 to 30% too narrow, by our tests."], "structure": {"cell": {"a": 7.108, "b": 11.042, "c": 6.453, "beta": 101.98}, "sites": [["K", "4g", 0, 0.1918, 0], ["K", "4h", 0, 0.2593, 0.5], ["K", "4i", 0.3735, 0, 0.1481], ["Ga", "4i", 0.1706, 0, 0.6471], ["O", "4i", 0.0978, 0, 0.3427], ["O", "8j", 0.2074, 0.3632, 0.2342]], "relaxed_in": "r²SCAN", "starting_structure": "a calculated one from the Materials Project"}, "values": {"electronic_permittivity": 2.65, "refractive_index": 1.63, "principal_refractive_indices": [1.595, 1.629, 1.655], "birefringence": 0.06, "reflectance_below_the_gap": 0.057, "electronic_polarisability_Å3_per_formula_unit": 10.5, "electronic_permittivity_tensor": [[2.64, 0, 0.1], [0, 2.65, 0], [0.1, 0, 2.65]], "born_charges_e": [{"site": "K1", "mean": 1.17, "tensor": [[1.08, 0, 0], [0, 1.2, 0], [-0.03, 0, 1.23]]}, {"site": "K2", "mean": 1.1, "tensor": [[1.15, 0, -0.04], [0, 1.15, 0], [-0.01, 0, 1.01]]}, {"site": "K3", "mean": 1.13, "tensor": [[1.27, 0, -0.03], [0, 0.99, 0], [-0.03, 0, 1.15]]}, {"site": "Ga", "mean": 2.21, "tensor": [[2.16, 0, 0.6], [0, 2.26, 0], [0.63, 0, 2.19]]}, {"site": "O1", "mean": -1.9, "tensor": [[-2.13, 0, -0.01], [0, -1.43, 0], [-0.07, 0, -2.13]]}, {"site": "O2", "mean": -1.86, "tensor": [[-1.77, -0.26, -0.26], [-0.22, -2.09, -0.19], [-0.24, -0.21, -1.72]]}]}, "ground_state": {"method": "r²SCAN", "program": "dft", "energy_above_hull_meV_per_atom": 0, "magnetic_order": "none"}, "run_times": {"this_property": ["HSE06 single point (14 atoms, 12 k-points): 13 s on 16 vCPUs (AMD EPYC).", "HSE06 DFPT permittivity and Born charges with their ground state (14 atoms, 12 k-points, further k-points of its own for the field's response): 43 s on 16 vCPUs (AMD EPYC).", "Together these used 15 vCPU-minutes."]}}